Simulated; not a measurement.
{"formula": "YAcW2N6", "space_group": "C2/c", "property": "orbital make-up of the electronic states", "method": {"name": "r²SCAN, with Löwdin's projections of the states", "program": "our DFT code", "known_error": "In our tests on 61 crystals, our DFT code and VASP agreed within 0.05 eV on a centre and 1 point on a share nine times in ten, but another choice of orbitals often changes a share by 10 to 60% of itself, and typically moves a centre by 0.1 eV, or by 0.3 for an early metal's d and 0.7 for a metal's p."}, "notes": ["Our DFT code projects the states on free atoms' orbitals, made orthogonal by Löwdin's method, and our own script averages over energy, so counts and shares are approximate.", "A shell's centre is the mean energy of the middle 80% of its filled states, over all its element's atoms, and its marks are the means around their 10% and 90% points. Its count includes its share of the bonds, so a formally empty shell has one too.", "What a shell has below the lowest energy that is counted, as in the 2s bands of N, O and F, is left out, so its count can be short.", "Energies are from the valence-band top, and states are counted down to −12 eV. A shell may have gaps between its marks, so its centre is a mean and needn't be a level. Weight in a distant band can pull a mark far out, and the centre too.", "The shares of the highest filled and the lowest empty state are means over any states that are degenerate with them. Those within 0.3 eV can differ, since a flatter band nearby can outweigh that state.", "The rest of the states lies in shells that aren't named, such as most elements' outer s, or in no orbital, as between the atoms. Most metals' empty p shells aren't projected on, so their neighbours' counts and shares take in part of that weight.", "The d shells of Y and Ac are wide enough to take in part of the neighbours' states, so their weight in the filled states can be too high.", "The f shell of Ac is empty in the free atom, so its count is mixed in from other states, and its weight in the filled states depends much on the projection.", "r²SCAN puts the empty f levels of Ac too low, so their share of the lowest empty states can be too high.", "These states are calculated without spin–orbit coupling, which would split W 5d.", "The remaining notes are on the crystal's structure and ground state.", "The gap in r²SCAN is typically 20 to 30% too narrow, by our tests."], "values": {"filled_shells": {"Y 4d": {"electrons_per_atom": 1.3, "centre_eV": -2.48, "lower_mark_eV": -4.0, "upper_mark_eV": -0.8}, "Ac 6d": {"electrons_per_atom": 1.2, "centre_eV": -2.49, "lower_mark_eV": -4.2, "upper_mark_eV": -0.8}, "Ac 5f": {"electrons_per_atom": 0.4, "centre_eV": -1.89, "lower_mark_eV": -4.2, "upper_mark_eV": -0.5}, "W 5d": {"electrons_per_atom": 3.5, "centre_eV": -3.62, "lower_mark_eV": -4.8, "upper_mark_eV": -2.0}, "N 2p": {"electrons_per_atom": 4.0, "centre_eV": -2.33, "lower_mark_eV": -4.5, "upper_mark_eV": -0.5}}, "shares_within_0.3_eV_of_the_valence_band_top_percent": {"N 2p": 89, "W 5d": 2, "Y 4d": 2, "Ac 6d": 2, "Ac 5f": 1, "the rest": 4}, "shares_within_0.3_eV_of_the_conduction_band_bottom_percent": {"W 5d": 53, "N 2p": 24, "Y 4d": 8, "Ac 6d": 4, "Ac 5f": 4, "the rest": 6}, "shares_of_the_highest_filled_state_percent": {"N 2p": 92, "W 5d": 2, "Ac 5f": 1, "Y 4d": 1, "Ac 6d": 1, "the rest": 3}, "shares_of_the_lowest_empty_state_percent": {"W 5d": 57, "N 2p": 20, "Y 4d": 11, "Ac 6d": 4, "Ac 5f": 3, "the rest": 5}}, "structure": {"cell": {"a": 10.734, "b": 10.036, "c": 6.149, "beta": 106.6}, "sites": [["Y", "4e", 0, 0.0883, 0.25], ["Ac", "4e", 0, 0.6897, 0.25], ["W", "8f", 0.2128, 0.4098, 0.2759], ["N", "8f", 0.1088, 0.0986, 0.638], ["N", "8f", 0.1415, 0.2516, 0.1792], ["N", "8f", 0.1477, 0.4807, 0.5141]], "relaxed_in": "r²SCAN", "starting_structure": "a calculated one from the Alexandria database"}, "ground_state": {"method": "r²SCAN", "program": "our DFT code", "energy_above_hull_meV_per_atom": 0, "magnetic_order": "none"}, "run_times": {"this_property": ["Our DFT code, r²SCAN single point with density of states (20 atoms, 80 k-points, 640-point k-mesh for the density of states): 75 s on 16 vCPUs (Intel Xeon)."]}}